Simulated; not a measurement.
{"formula": "In4SnTe3", "space_group": "I4/mcm", "property": "plasma frequency and Fermi velocity", "method": {"name": "r²SCAN+rVV10", "program": "The DFT code and BoltzTraP2 26.3.1", "known_error": "In our tests on 28 metals, its plasma frequencies missed the measured ones by 13% in the median and were mostly too high, most of all in the magnets Fe and FeSn, at 1.7 and 2.6 times the measured."}, "notes": ["BoltzTraP2 interpolated the bands from 726 irreducible k-points. The sums over the Fermi surface are at 300 K, without spin–orbit coupling. The plasma frequency is Drude's, unscreened. All electrons are taken to have one mean free path λ, which isn't calculated. Correlations that make electrons heavier are left out."], "caution": "Some of these results are doubtful; see the notes after them.", "structure": {"cell": {"a": 8.69, "c": 12.648}, "sites": [["In", "16l", 0.1461, 0.6461, 0.1649], ["Sn", "4c", 0, 0, 0], ["Te", "4a", 0, 0, 0.25], ["Te", "8h", 0.3358, 0.8358, 0]], "relaxed_in": "r²SCAN+rVV10", "starting_structure": "a calculated one from the Open Quantum Materials Database"}, "values": {"plasma_frequency_eV": 1.45, "rms_fermi_velocity_1e5_m_per_s": 6.06, "resistivity_times_mean_free_path_1e-16_ohm_m2": 148, "lowest_plasma_frequency_eV": 1.31, "highest_plasma_frequency_eV": 1.52, "resistivity_times_mean_free_path_along_best_axis_1e-16_ohm_m2": 136, "resistivity_times_mean_free_path_along_worst_axis_1e-16_ohm_m2": 177}, "ground_state": {"method": "r²SCAN+rVV10", "program": "dft", "energy_above_hull_meV_per_atom": 112, "magnetic_order": "none"}, "notes_on_the_results": {"notes": ["The plasma frequency is 1.52 eV in the ab plane and 1.31 along c, with a root mean square of 1.45. On their own k-mesh, these sums have 0.066 states per eV and atom at the Fermi level.", "The resistivity times λ is 136 × 10⁻¹⁶ Ω m² in the ab plane and 177 along c, with a harmonic mean of 148.", "In this method it has few carriers, whose number rests on a slight overlap of the bands, so these figures are only rough."]}, "run_times": {"this_property": ["r²SCAN+rVV10 single point with band energies, 9 runs (16 atoms, 75 k-points): from 7 s (bands at 27 k-points) to 2.7 min (bands at 726 k-points) on 16 vCPUs, summing to 6.7 min.", "BoltzTraP2, band interpolation and Boltzmann transport, 5 runs (16 atoms): from 3 s (6 bands, 27 irreducible k-points) to 7 s (6 bands, 726 irreducible k-points) on 4 vCPUs (Intel Xeon), summing to 20 s.", "Together these used 1.8 vCPU-hours."]}}